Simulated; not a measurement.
{"formula": "ReB2", "space_group": "P6_3/mmc", "property": "sound speeds, the Debye temperature, and rough estimates of the thermal conductivity", "method": {"name": "Christoffel's equation for sound, starting from the crystal as relaxed in vdW-DF-cx", "program": "VASP 6.6.1", "run_in": "vdW-DF-cx", "by_quantity": ["Debye temperature, longitudinal speed of sound, transverse speed of sound: vdW-DF-cx, from the elastic constants"], "in_general": "The elastic constants, from strained cells in the ground state's own method, give the speeds and the Debye temperature. Cahill's model gives the conductivity of a glass, and Slack's formula a rough one for the crystal, with no scattering calculated and the anharmonicity guessed from Poisson's ratio. In our test on 51 measured crystals, with r²SCAN's elastic constants, Slack's was typically off by a factor of 2.6, either way. The ground state's own program gives the stresses. Our own scripts fit the elastic constants to them, and apply the published formulas."}, "structure": {"cell": {"a": 2.9, "c": 7.487}, "sites": [["Re", "2c", "1/3", "2/3", 0.25], ["B", "4f", "1/3", "2/3", 0.5482]], "relaxed_in": "vdW-DF-cx", "starting_structure": "a measured one from the Crystallography Open Database"}, "values": {"longitudinal_sound_speed_of_a_polycrystal_in_km/s": 7.52, "shear_sound_speed_of_a_polycrystal_in_km/s": 4.68, "Debye_mean_of_the_sound_speeds_in_km/s": 5.12, "highest_sound_speed_in_any_direction_in_km/s": 9.02, "lowest_sound_speed_in_any_direction_in_km/s": 4.36, "acoustic_impedance_of_a_polycrystal_in_MRayl": 95.2, "Debye_temperature_from_the_elastic_constants_in_K": 731, "least_lattice_thermal_conductivity_at_300_K_by_Cahill's_model_in_W/(m_K)": 1.59, "lattice_thermal_conductivity_at_300_K_by_Slack's_formula_in_W/(m_K)": null}, "notes_on_the_results": {"notes": ["Sound, from the elastic constants by VASP's vdW-DF-cx: in a polycrystal 7.52 km/s lengthwise and 4.68 in shear, from a bulk modulus of 347 GPa, a shear modulus of 277 GPa and a density of 12.66 g/cm³. Its acoustic impedance is 95.2 MRayl.", "The three waves' speeds in km/s are 7.15, 4.60 and 4.36 along a; 9.02, 4.60 and 4.60 along c. Over all directions they range from 4.36 to 9.02.", "Debye temperature: 731 K, from a mean speed of 5.12 km/s, which is over the single crystal's directions and weights the slowest waves most.", "Cahill's model gives 1.59 W/(m K) at 300 K for the conductivity that its lattice would have as a glass, which is roughly the least that it could have.", "In vdW-DF-cx it is a metal, whose electrons carry and scatter heat, so Slack's estimate is left out."]}, "run_times": {"this_calculation": ["The learned potential PET-OMat, finite-difference Hessian to precondition DFT's relaxation, 4 runs (6 atoms): 10 to 11 s each on 4 vCPUs (AMD EPYC), summing to 42 s.", "VASP, vdW-DF-cx relaxation in a fixed cell for the elastic constants, 4 runs (6 atoms, 4,761 k-points): from 2.1 min (2 steps) to 10 min (3 steps) on 16 vCPUs, summing to 24 min.", "Together these used 6.4 vCPU-hours."]}}